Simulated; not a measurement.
{"formula": "YScPt4Al2", "space_group": "P-6m2", "property": "Bader charges", "method": {"name": "r²SCAN, with Bader's analysis of the density", "program": "our DFT code", "known_error": "In our tests on over 100 crystals, our DFT code's and VASP's mean charges of an element differed by 0.01 e in the median, and by about 0.3 e at most, in perchlorates, where our DFT code's match a calculation with all the electrons."}, "notes": ["Sites are numbered by element in the order of the structure's list, and are given only where an element's atoms differ by 0.05 e or more.", "A Bader charge is not an oxidation state: in a salt it's usually smaller, and in an alloy it also counts how the atoms share the space.", "Our own script averages the atoms' charges, and gives any maximum of the density on a bond between two like atoms of a non-metal or metalloid to those atoms.", "Electrons between the atoms, as in an electride, count as an atom's unless the density has a maximum there.", "The values leave out spin–orbit coupling."], "structure": {"cell": {"a": 4.272, "c": 9.017}, "sites": [["Y", "1a", 0, 0, 0], ["Sc", "1d", "1/3", "2/3", 0.5], ["Pt", "2g", 0, 0, 0.3449], ["Pt", "2h", "1/3", "2/3", 0.1749], ["Al", "2i", "2/3", "1/3", 0.2583]], "relaxed_in": "r²SCAN", "starting_structure": "a calculated one from the Open Quantum Materials Database"}, "values": {"mean_charges_e": {"Y": 1.82, "Sc": 1.72, "Pt": -1.86, "Al": 1.94}, "charges_of_unlike_sites_e": {"Pt1": -1.8, "Pt2": -1.91}, "mean_basin_volumes_Å3": {"Y": 14.1, "Sc": 10.4, "Pt": 26.0, "Al": 6.9}}, "ground_state": {"method": "r²SCAN", "program": "our DFT code", "energy_above_hull_meV_per_atom": 23, "magnetic_order": "none"}, "run_times": {"this_property": ["Our DFT code, r²SCAN single point with Bader charges (8 atoms, 864 k-points): 17 s on 4 vCPUs (AMD EPYC)."]}}